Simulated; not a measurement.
{"formula": "In4Sn3O12", "space_group": "P-1", "property": "Mössbauer parameters", "of": {"nucleus": "119Sn"}, "method": {"name": "r²SCAN", "program": "dft", "known_error": "In our tests its isomer shifts missed 27 measured ones by 0.12 mm/s on average, and its splittings were typically a quarter off, and too large for tin(II)."}, "notes": ["The parameters are for atoms at rest. Velocities are for the γ ray of 23.87 keV. The splitting has the sign of eQVzz, for the excited level's tabulated quadrupole moment Q of −132 mb (Stone, IAEA, INDC(NDS)-0833, 2021). A site's number counts its element's sites in the structure's order.", "The isomer shift is against CaSnO₃ or SnO₂, from the density at the nucleus by a straight line that is fitted to the measured shifts of 27 sites. How well it ranks similar crystals hasn't been tested.", "Spin–orbit coupling is left out, which can move the gradients at and beside In and Sn. In our tests it moved some heavy elements' by next to nothing, and Bi's in Bi₂Se₃ by over half.", "The remaining notes are on the crystal's structure and ground state.", "The gap of an oxide of Zn, Cd, In or tetravalent Sn in r²SCAN is often half the real one."], "values": {"sites": {"Sn1": {"isomer_shift_mm_per_s": 0.19, "quadrupole_splitting_mm_per_s": -0.9, "Vzz_1e21_V_per_m2": 10.7, "asymmetry": 0.33, "Vzz_axis": "at 86° to its shortest bond (to O)"}, "Sn2": {"isomer_shift_mm_per_s": 0.19, "quadrupole_splitting_mm_per_s": -0.9, "Vzz_1e21_V_per_m2": 10.6, "asymmetry": 0.36, "Vzz_axis": "at 84° to its shortest bond (to O)"}, "Sn3": {"isomer_shift_mm_per_s": 0.1, "quadrupole_splitting_mm_per_s": -0.61, "Vzz_1e21_V_per_m2": 7.14, "asymmetry": 0.43, "Vzz_axis": "at 72° to its shortest bond (to O)"}}, "mean_isomer_shift_mm_per_s": 0.16}, "structure": {"cell": {"a": 6.175, "b": 6.278, "c": 12.513, "alpha": 99.46, "beta": 99.6, "gamma": 99.27}, "sites": [["In", "2i", 0.105, 0.1345, 0.4068], ["In", "2i", 0.185, 0.3931, 0.6838], ["In", "2i", 0.2025, 0.396, 0.1857], ["In", "2i", 0.3623, 0.6845, 0.9484], ["Sn", "2i", 0.1017, 0.1415, 0.9087], ["Sn", "2i", 0.3588, 0.6758, 0.4486], ["Sn", "2i", 0.4942, 0.9945, 0.7473], ["O", "2i", 0.0745, 0.4132, 0.8415], ["O", "2i", 0.0869, 0.8368, 0.9626], ["O", "2i", 0.0904, 0.8188, 0.4601], ["O", "2i", 0.0952, 0.4228, 0.3424], ["O", "2i", 0.1818, 0.0452, 0.1999], ["O", "2i", 0.1816, 0.0555, 0.7039], ["O", "2i", 0.311, 0.4089, 0.0374], ["O", "2i", 0.3298, 0.4268, 0.5434], ["O", "2i", 0.4075, 0.7004, 0.2895], ["O", "2i", 0.4161, 0.6826, 0.7795], ["O", "2i", 0.4309, 0.1012, 0.9031], ["O", "2i", 0.4545, 0.1117, 0.4111]], "relaxed_in": "r²SCAN", "starting_structure": "a calculated one from the Materials Project"}, "ground_state": {"method": "r²SCAN", "program": "dft", "energy_above_hull_meV_per_atom": 39, "magnetic_order": "none"}, "notes_on_the_results": {"notes": ["By Löwdin's projections, Sn1's valence shell holds 0.83 s and 1.43 p electrons, of which the p orbital along the axis of Vzz holds 0.46 electrons, and the two across it 0.49 each on average; Sn2's valence shell holds 0.82 s and 1.44 p electrons, of which the p orbital along the axis of Vzz holds 0.46 electrons, and the two across it 0.49 each on average; Sn3's valence shell holds 0.81 s and 1.46 p electrons, of which the p orbital along the axis of Vzz holds 0.47 electrons, and the two across it 0.49 each on average. These counts move charge from anions to cations, so they compare only between sites with like neighbours, and to about 0.03 electron. In our tests an imbalance of under 0.2 electron followed the gradient poorly. In a few test crystals an s electron was worth about +3.6 mm/s of shift, and a p electron −0.4."]}, "run_times": {"this_property": ["r²SCAN single point with electric field gradients (38 atoms, 100 k-points): 23 s on 16 vCPUs (AMD EPYC).", "r²SCAN single point (38 atoms, 100 k-points): 46 s on 16 vCPUs (AMD EPYC).", "Together these used 18 vCPU-minutes."]}}